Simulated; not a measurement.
{"formula": "In2Se3", "space_group": "P6_1", "property": "surface energy and band edges", "of": {"face": "(1 1 -2 0)", "termination": "Se, with Se at 0.24 Å and In6Se6 at 0.53 Å beneath it as cut"}, "method": {"name": "r²SCAN+rVV10 on a slab, with HSE06 for the band edges that are marked so", "program": "dft", "known_error": "In our tests on ten faces, ionisation energies were on average 0.4 eV off in HSE06 and 0.8 in r²SCAN, and up to 1.1 and 1.7 too low (MgO), and seven faces' affinities 0.3 and 0.4 eV off on average, and up to 0.9 and 1.2; the surface energy is untested."}, "notes": ["The band edges are the crystal's own, and leave out the face's states in the gap.", "The cut breaks 5.0 In–Se (2.57 to 2.65 Å) bonds per nm², for the two new faces together.", "The slab is bare and stoichiometric. A learned potential (PET-OMat) chose its cut and starting positions, from which r²SCAN+rVV10 relaxed it, with its middle held. A reconstruction may have been missed.", "The remaining notes are on the crystal's structure and ground state.", "The gap in r²SCAN+rVV10 is typically 20 to 30% too narrow, by our tests."], "caution": "Some of these results are doubtful; see the notes after them.", "structure": {"cell": {"a": 7.192, "c": 19.346}, "sites": [["In", "6a", 0.0096, 0.3109, 0], ["In", "6a", 0.0167, 0.6717, 0.1389], ["Se", "6a", 0.0305, 0.6643, 0.3514], ["Se", "6a", 0.0418, 0.6946, 0.0029], ["Se", "6a", 0.0748, 0.346, 0.1462]], "relaxed_in": "r²SCAN+rVV10", "starting_structure": "a measured one from the Crystallography Open Database", "slab": {"atoms": 150, "thickness_A": 18.0, "surface_cell": {"a": 12.46, "b": 19.35, "gamma": 90.0}}}, "values": {"surface_energy_J_per_m2": 0.48, "ionisation_energy_eV": 6.15, "electron_affinity_eV": 4.64, "ionisation_energy_hse06_eV": 6.41, "electron_affinity_hse06_eV": 4.45, "gap_at_face_eV": 1.29, "filled_surface_states_above_valence_top_eV": 0.22, "tensile_surface_stress_averaged_over_directions_N_per_m": 0.2, "outer_atoms_move_out_from_slab_middle_A": {"Se": -0.03}}, "measured": ["Measured on In2Se3 (α): electron affinity 3.6 eV (nanostructure, 57 nm thick nanosheet)."], "ground_state": {"method": "r²SCAN+rVV10", "program": "dft", "energy_above_hull_meV_per_atom": 0, "magnetic_order": "none"}, "notes_on_the_results": {"notes": ["Relaxing moves Se atoms by up to 1.1 Å, so the values are of a face that has rearranged, and may no longer end as it was cut."]}, "run_times": {"this_property": ["The learned potential PET-OMat, first guess at the structure, which DFT may not use (30 atoms): 12 s on 4 vCPUs (Intel Xeon).", "The learned potential PET-OMat, screening and relaxations of candidate slabs, 5 runs: from 2.0 min (at most 128 atoms, 1 face) to 5.6 min (at most 182 atoms, 1 face) on 16 vCPUs, summing to 19 min.", "r²SCAN+rVV10 single point, 24 runs: from 23 s (30 atoms, 28 k-points) to 6.8 min (180 atoms, 4 k-points, cell with vacuum) on 16 vCPUs (AMD EPYC), summing to 51 min.", "r²SCAN+rVV10 single point, 3 runs (30 atoms): from 31 s (18 k-points) to 48 s (24 k-points) on 4 vCPUs (AMD EPYC), summing to 2.0 min.", "r²SCAN+rVV10 single point (180 atoms, 12 k-points, cell with vacuum): 30 min on 32 vCPUs (Intel Xeon).", "r²SCAN+rVV10 relaxation in a fixed cell, 8 runs (cell with vacuum): from 63 s (60 atoms, 3 k-points, 7 steps) to 6.4 min (180 atoms, 2 k-points, 9 steps) on 16 vCPUs (AMD EPYC), summing to 24 min.", "r²SCAN+rVV10 single point with band energies, 4 runs: from 13 s (30 atoms, 32 k-points, bands at 1 k-point) to 9.5 min (150 atoms, 4 k-points, bands at 9 k-points, cell with vacuum) on 16 vCPUs (AMD EPYC), summing to 18 min.", "r²SCAN+rVV10 single point with band energies (180 atoms, 4 k-points, bands at 10 k-points, cell with vacuum): 8.8 min on 32 vCPUs (AMD EPYC).", "r²SCAN+rVV10 single point with band energies (30 atoms, 18 k-points, bands at 1 k-point): 32 s on 4 vCPUs (AMD EPYC).", "HSE06 single point (30 atoms, 18 k-points): 49 s on 32 vCPUs (AMD EPYC).", "HSE06 single point, 3 runs (cell with vacuum): from 14 min (60 atoms, 2 k-points) to 73 min (60 atoms, 3 k-points) on 32 vCPUs, summing to 1.8 h.", "HSE06 single point, out of memory (120 atoms, 2 k-points, cell with vacuum): 11 s on 16 vCPUs (AMD EPYC).", "Together these used 108 vCPU-hours.", "These runs were for 6 cuts of its faces together."]}}